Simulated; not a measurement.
{"formula": "Rb2CaSe2", "space_group": "Ibam", "property": "band gap", "method": {"name": "HSE06, without phonons or spin–orbit coupling, but for the values that name the coupling", "program": "dft", "known_error": "In our tests on 150 semiconductors to which it gave 1 to 4 eV, HSE06 missed the measured gap by 0.3 eV on average, and was up to about 1 eV too narrow in ionic ones."}, "notes": ["Coordinates of k are in the reciprocal axes of the conventional cell."], "values": {"band_gap_eV": 3.1, "gap_type": "indirect", "valence_top_at": "zone-boundary point k = (0, 1, 0)", "conduction_bottom_at": "Γ", "least_direct_gap_eV": 3.48, "least_direct_gap_at": "Γ", "band_gap_with_spin_orbit_eV": 3.08}, "structure": {"cell": {"a": 7.784, "b": 13.549, "c": 7.149}, "sites": [["Rb", "8j", 0.1417, 0.352, 0], ["Ca", "4a", 0, 0, 0.25], ["Se", "8j", 0.21, 0.1059, 0]], "relaxed_in": "r²SCAN+rVV10", "starting_structure": "a calculated one from the Alexandria database"}, "ground_state": {"method": "r²SCAN+rVV10", "program": "dft", "energy_above_hull_meV_per_atom": 77, "band_gap_eV": 2.67, "magnetic_order": "none"}, "notes_on_the_results": {"notes": ["The gap with spin–orbit coupling is HSE06's, less the 0.02 eV that the coupling takes from the gap in r²SCAN on this structure."]}, "run_times": {"this_property": ["HSE06 single point with band energies (10 atoms, 32 k-points, bands at 3 k-points): 21 s on 16 vCPUs (Intel Xeon).", "r²SCAN single point, 2 runs (10 atoms): 12 s (32 k-points) and 22 s (135 k-points) on 4 vCPUs (Intel Xeon).", "r²SCAN single point with band energies (10 atoms, 32 k-points, bands at 61 k-points): 12 s on 16 vCPUs (Intel Xeon).", "r²SCAN single point with band energies (10 atoms, 32 k-points, bands at 16 k-points): 16 s on 4 vCPUs (Intel Xeon).", "r²SCAN+SOC single point with band energies (10 atoms, 32 k-points, with a search for the band edges over many further k-points): 10 s on 16 vCPUs (AMD EPYC).", "Together these used 15 vCPU-minutes.", "Of these, the runs added for a study of the band edges with spin–orbit coupling (methods run: r²SCAN, r²SCAN+SOC) used 9.2 vCPU-minutes.", "A calculation may also rest on runs that weren't added for it."]}}